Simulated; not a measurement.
{"material": "amorphous SiO₂/largely crystalline HfO₂ with an oxide layer of 75% W and 25% Nb", "family": "dipole layers between amorphous silica and largely crystalline hafnia", "design": {"dopant": "W", "codopant": "Nb", "share": 25}, "added_cations_1e14_per_cm2": {"Nb": 1.81, "W": 5.44}, "method": "Learned potentials made this structure. NEP89 quenched the two films, and PET-MAD relaxed them, and then, with every mass set to 25 u, melted the middle of the stack at 5000 K, held it at 3200 K for 4.5 ps, cooled it to 1400 K in 9 ps and then to 100 K, and relaxed it. r²SCAN at 500 eV (PAW, Γ point, dipole correction) then relaxed it for up to 12 steps, towards 0.12 eV/Å. Atoms tagged 0 stayed where the potentials put them, and those tagged 2 moved as one body. The undoped stacks' and crystalline oxides' values were calculated beforehand in the DFT code, with the same PAW files. A threshold shift is the vacuum step of a blank, which is the same stack with a layer of HfO₂, less this stack's.", "check_against_measurements": "This method missed its check: for six elements, differences between mean shifts were 0.32 V off, where 0.25 was allowed and predicting no change gives 0.44. That supports a large change's direction, and not its size. The other quantities are unchecked. No measured shift was compared for Nb. No measured shift was compared for W.", "limits": "There is no silicon channel, gate metal or fixed charge, and the layer was put at the interface by hand. The potentials have no explicit long-range electrostatics. PET-MAD's energies favour large dipoles more than r²SCAN's do, so it probably exaggerates differences between layers. The slab's free faces can set its gap. The melt's height is fixed by an assumed volume for each oxide, which the added thickness mostly repeats.", "note": "This is one small glass. Its step scatters from glass to glass by 0.6 to 1.2 V, depending on the layer, so only the mean of many is a prediction. A state's shares are as the DFT code divides it among the atoms, and another division would give other shares.", "zero_of_the_shifts": "The blank only adds HfO₂ to HfO₂, which should shift nothing, yet its vacuum step lies 0.26 ± 0.05 V from that of the stack with no layer, for an unknown cause. So the zero of these shifts is unsure by about that much, and those from the blank were mostly more negative than the measured ones. This layer's mean shift is negative from the blank and positive from the stack with no layer, so the calculation doesn't show which way it moves a threshold.", "threshold_shift_of_all_cells_V": {"mean": -0.154, "standard_error": 0.077, "cells": 127, "mean_from_the_stack_with_no_layer": 0.11}, "r2SCAN": {"vacuum_step_hafnia_less_silica_eV": -1.488, "slab_gap_eV": 2.805, "highest_filled_state_shares": {"Si": 0.0, "O": 0.95, "Hf": 0.04, "Nb": 0.0, "W": 0.0}, "lowest_empty_state_shares": {"Si": 0.0, "O": 0.37, "Hf": 0.03, "Nb": 0.1, "W": 0.51}, "threshold_shift_V": 0.015, "largest_force_left_eV_per_angstrom": 0.087, "dopants": {"Nb": {"effective_coordination_number": 4.57, "oxygen_bond_angstrom": 1.925, "share_of_its_oxygens_on_Si": 0.0, "share_of_its_oxygens_on_Hf": 0.73}, "W": {"effective_coordination_number": 4.32, "oxygen_bond_angstrom": 1.827, "share_of_its_oxygens_on_Si": 0.08, "share_of_its_oxygens_on_Hf": 0.46}}, "Si_O_Si_bridges": 47, "oxygens_on_one_Si": 2, "O_O_bonds": 0}, "structure_from_the_learned_potentials": {"cell_angstrom": [10.5, 10.5, 31.0], "elements": "Si Si O O O O O Si O O Si O O O Si O O O Si O O Si Si O O O O Si O O O O Si O Si O Si O Si O O O O O Si O Si Si Si O O Si Si O O O O O O Si O O O O O Si O Si Si O Si O O O O Hf O Hf Hf Hf O O O O O O Hf Hf Hf O O O Hf Hf Hf O O O O O Hf O O O O Hf Hf O O Hf O Hf O O O Hf Hf O O O Hf Hf O O Hf O Hf Hf O Hf O Hf O O O O O O O O O O O O O Nb O O W O W O O W O O O O O O W W O W O O O O O O O O Nb O O", "tags": "0001110101000000110010010001101100011110110111111000000001011011000101102221221221121121121221121121222211112222121212121211112221221111111122221111111111111111111111111111111", "positions_angstrom": [[7.484, 8.54, 6.44], [7.099, 0.85, 6.428], [1.597, 6.34, 6.097], [5.606, 0.602, 12.196], [5.576, 4.198, 12.394], [8.179, 10.457, 11.745], [4.735, 9.194, 9.106], [2.874, 8.805, 12.091], [6.748, 2.186, 5.562], [0.15, 0.604, 11.254], [2.865, 2.581, 6.565], [6.34, 3.605, 7.672], [8.898, 7.745, 6.486], [1.711, 3.65, 6.128], [1.023, 4.974, 6.739], [5.766, 0.5, 7.328], [3.175, 5.123, 12.789], [8.07, 4.733, 12.113], [5.43, 6.338, 6.203], [4.28, 2.982, 5.924], [7.192, 2.431, 11.188], [6.027, 9.98, 8.578], [9.657, 0.68, 8.258], [10.076, 3.121, 11.748], [5.428, 6.012, 7.818], [2.886, 7.628, 8.054], [1.308, 4.886, 8.341], [4.017, 3.92, 12.1], [1.285, 6.599, 10.572], [9.919, 5.189, 6.547], [6.637, 0.339, 9.765], [10.278, 5.939, 12.5], [6.574, 5.019, 8.455], [10.076, 2.051, 9.053], [5.82, 3.424, 6.131], [1.661, 2.627, 10.4], [6.904, 0.836, 11.26], [3.66, 2.44, 12.698], [0.442, 7.265, 11.814], [6.456, 7.503, 5.774], [3.856, 1.256, 10.38], [9.832, 4.979, 10.095], [7.07, 8.876, 7.988], [1.55, 8.038, 12.724], [6.83, 3.996, 11.415], [6.521, 4.754, 10.02], [9.606, 4.68, 11.677], [4.052, 1.022, 11.999], [9.523, 9.956, 10.967], [3.097, 2.569, 8.164], [2.08, 8.963, 5.968], [1.762, 10.338, 6.798], [2.645, 7.499, 6.45], [8.332, 1.097, 7.448], [2.472, 10.2, 8.242], [7.482, 9.965, 5.628], [10.321, 6.966, 8.498], [2.668, 8.787, 10.496], [4.007, 6.961, 5.76], [0.518, 5.826, 9.392], [3.08, 10.34, 12.523], [2.395, 1.121, 6.044], [9.379, 9.999, 9.342], [3.827, 3.872, 10.472], [0.201, 0.15, 7.128], [9.241, 6.435, 7.376], [7.943, 5.784, 8.068], [0.178, 2.106, 10.612], [3.154, 8.936, 8.976], [9.89, 8.433, 11.4], [3.121, 2.578, 9.763], [5.884, 4.93, 5.476], [5.614, 4.135, 23.508], [5.616, 7.636, 23.501], [8.141, 0.642, 23.702], [0.35, 7.495, 21.353], [8.138, 7.64, 23.699], [4.357, 0.635, 25.085], [5.276, 0.741, 21.437], [9.607, 4.138, 25.097], [2.887, 7.632, 23.692], [7.965, 10.302, 16.422], [6.617, 5.912, 21.986], [0.366, 0.648, 23.504], [1.517, 2.296, 21.753], [1.415, 5.815, 21.918], [4.358, 4.134, 25.091], [7.974, 2.413, 20.176], [2.899, 9.41, 20.14], [5.647, 2.388, 25.465], [9.519, 2.365, 21.54], [0.363, 4.136, 23.514], [9.607, 7.639, 25.086], [8.37, 5.758, 19.393], [0.183, 4.125, 21.331], [3.208, 2.381, 25.52], [1.527, 9.459, 21.786], [8.384, 3.654, 16.056], [0.399, 9.39, 25.448], [8.921, 0.392, 19.996], [1.775, 9.386, 23.981], [0.365, 7.634, 23.504], [2.891, 0.639, 23.695], [3.208, 9.384, 25.506], [7.858, 2.066, 18.009], [0.092, 0.575, 21.382], [5.451, 4.315, 21.34], [4.61, 6.141, 18.241], [8.457, 5.894, 25.519], [9.61, 0.64, 25.089], [5.618, 0.646, 23.506], [1.771, 2.386, 23.994], [4.115, 4.049, 19.734], [5.646, 9.387, 25.453], [0.028, 1.688, 17.334], [7.023, 5.888, 23.99], [2.901, 2.549, 20.216], [8.139, 4.139, 23.711], [7.107, 9.342, 18.598], [3.208, 5.888, 25.517], [5.426, 7.624, 21.449], [7.026, 9.39, 23.989], [1.668, 6.195, 14.767], [0.577, 4.143, 16.272], [0.598, 6.093, 16.506], [6.789, 2.378, 21.841], [4.356, 7.633, 25.08], [1.771, 5.883, 23.993], [8.46, 9.389, 25.517], [2.87, 5.755, 19.487], [0.397, 5.89, 25.465], [7.023, 2.39, 23.996], [4.648, 8.336, 19.568], [3.005, 8.336, 15.238], [6.859, 9.397, 21.714], [5.302, 0.73, 17.152], [9.516, 5.791, 21.126], [9.417, 7.775, 19.68], [9.55, 9.233, 21.734], [0.248, 9.66, 17.306], [8.459, 2.388, 25.524], [5.647, 5.887, 25.457], [0.399, 2.385, 25.468], [2.887, 4.135, 23.708], [1.906, 7.567, 20.054], [9.6, 3.526, 17.25], [9.678, 7.594, 15.835], [10.16, 10.051, 14.57], [6.873, 0.545, 17.846], [4.483, 6.065, 15.049], [3.25, 6.563, 14.012], [2.559, 2.179, 18.153], [2.339, 0.51, 16.003], [5.743, 7.477, 18.208], [3.999, 7.828, 12.754], [3.795, 0.739, 20.061], [4.2, 6.078, 21.149], [4.694, 10.383, 14.806], [1.563, 4.194, 19.862], [2.013, 6.24, 17.761], [9.564, 9.376, 16.012], [1.572, 0.793, 17.682], [6.39, 1.019, 19.686], [3.776, 9.697, 16.061], [1.23, 0.399, 19.625], [4.264, 9.397, 21.738], [9.371, 3.749, 19.419], [9.591, 5.541, 17.795], [5.166, 8.536, 16.84], [6.894, 7.358, 19.983], [2.871, 9.76, 18.0], [6.962, 4.266, 19.934], [8.229, 9.109, 20.328], [4.298, 2.529, 21.728], [7.222, 6.591, 17.724]]}, "structure_after_r2SCAN": {"cell_angstrom": [10.5, 10.5, 31.0], "elements": "Si Si O O O O O Si O O Si O O O Si O O O Si O O Si Si O O O O Si O O O O Si O Si O Si O Si O O O O O Si O Si Si Si O O Si Si O O O O O O Si O O O O O Si O Si Si O Si O O O O Hf O Hf Hf Hf O O O O O O Hf Hf Hf O O O Hf Hf Hf O O O O O Hf O O O O Hf Hf O O Hf O Hf O O O Hf Hf O O O Hf Hf O O Hf O Hf Hf O Hf O Hf O O O O O O O O O O O O O Nb O O W O W O O W O O O O O O W W O W O O O O O O O O Nb O O", "tags": "0001110101000000110010010001101100011110110111111000000001011011000101102221221221121121121221121121222211112222121212121211112221221111111122221111111111111111111111111111111", "positions_angstrom": [[7.484, 8.54, 6.44], [7.099, 0.85, 6.428], [1.597, 6.34, 6.097], [5.655, 0.618, 12.184], [5.634, 4.118, 12.391], [8.222, 10.439, 11.727], [4.735, 9.194, 9.106], [2.952, 8.745, 12.099], [6.748, 2.186, 5.562], [0.194, 0.612, 11.243], [2.865, 2.581, 6.565], [6.34, 3.605, 7.672], [8.898, 7.745, 6.486], [1.711, 3.65, 6.128], [1.023, 4.974, 6.739], [5.766, 0.5, 7.328], [3.236, 5.084, 12.706], [8.106, 4.729, 12.12], [5.43, 6.338, 6.203], [4.28, 2.982, 5.924], [7.277, 2.419, 11.15], [6.027, 9.98, 8.578], [9.657, 0.68, 8.258], [10.114, 3.125, 11.748], [5.428, 6.012, 7.818], [2.886, 7.628, 8.054], [1.308, 4.886, 8.341], [4.079, 3.861, 12.07], [1.319, 6.59, 10.563], [9.919, 5.189, 6.547], [6.653, 0.33, 9.761], [10.334, 5.933, 12.514], [6.574, 5.019, 8.455], [10.076, 2.051, 9.053], [5.82, 3.424, 6.131], [1.684, 2.647, 10.39], [6.954, 0.832, 11.247], [3.687, 2.398, 12.683], [0.513, 7.252, 11.83], [6.456, 7.503, 5.774], [3.836, 1.194, 10.376], [9.845, 4.995, 10.109], [7.07, 8.876, 7.988], [1.646, 7.969, 12.755], [6.886, 3.973, 11.401], [6.552, 4.747, 10.022], [9.645, 4.683, 11.691], [4.088, 0.98, 11.989], [9.579, 9.953, 10.963], [3.097, 2.569, 8.164], [2.08, 8.963, 5.968], [1.762, 10.338, 6.798], [2.645, 7.499, 6.45], [8.332, 1.097, 7.448], [2.472, 10.2, 8.242], [7.482, 9.965, 5.628], [10.321, 6.966, 8.498], [2.691, 8.775, 10.509], [4.007, 6.961, 5.76], [0.527, 5.831, 9.392], [3.186, 10.269, 12.567], [2.395, 1.121, 6.044], [9.409, 9.991, 9.342], [3.909, 3.803, 10.444], [0.201, 0.15, 7.128], [9.241, 6.435, 7.376], [7.943, 5.784, 8.068], [0.204, 2.116, 10.603], [3.154, 8.936, 8.976], [9.985, 8.447, 11.421], [3.142, 2.539, 9.757], [5.884, 4.93, 5.476], [5.931, 3.696, 23.64], [5.934, 7.196, 23.633], [8.459, 0.202, 23.834], [0.695, 7.062, 21.475], [8.456, 7.2, 23.831], [4.675, 0.196, 25.217], [5.61, 0.301, 21.574], [9.925, 3.698, 25.229], [3.205, 7.193, 23.824], [8.282, 9.881, 16.547], [6.939, 5.477, 22.112], [0.684, 0.209, 23.636], [1.839, 1.859, 21.898], [1.742, 5.384, 22.047], [4.676, 3.694, 25.223], [8.31, 1.986, 20.299], [3.234, 8.982, 20.254], [5.965, 1.948, 25.597], [9.843, 1.942, 21.655], [0.68, 3.696, 23.646], [9.925, 7.199, 25.218], [8.71, 5.332, 19.518], [0.518, 3.695, 21.465], [3.525, 1.942, 25.652], [1.847, 9.028, 21.894], [8.628, 3.283, 16.251], [0.716, 8.951, 25.58], [9.264, -0.052, 20.131], [2.093, 8.947, 24.113], [0.683, 7.195, 23.635], [3.209, 0.199, 23.827], [3.526, 8.944, 25.638], [8.239, 1.612, 18.141], [0.418, 0.148, 21.509], [5.783, 3.881, 21.465], [4.965, 5.739, 18.378], [8.775, 5.454, 25.651], [9.928, 0.2, 25.22], [5.936, 0.206, 23.638], [2.089, 1.946, 24.126], [4.452, 3.611, 19.868], [5.964, 8.947, 25.585], [0.422, 1.329, 17.422], [7.341, 5.448, 24.122], [3.237, 2.11, 20.37], [8.456, 3.699, 23.843], [7.452, 8.921, 18.724], [3.526, 5.449, 25.648], [5.749, 7.187, 21.584], [7.344, 8.951, 24.121], [1.943, 6.004, 14.858], [0.829, 3.783, 16.273], [0.924, 5.698, 16.606], [7.119, 1.933, 21.964], [4.674, 7.193, 25.212], [2.088, 5.443, 24.125], [8.778, 8.95, 25.649], [3.206, 5.307, 19.594], [0.715, 5.451, 25.597], [7.341, 1.95, 24.128], [5.009, 7.937, 19.694], [3.316, 8.097, 15.294], [7.184, 8.966, 21.851], [5.641, 0.324, 17.274], [9.854, 5.356, 21.25], [9.758, 7.345, 19.814], [9.872, 8.788, 21.878], [0.608, 9.296, 17.426], [8.777, 1.949, 25.656], [5.964, 5.448, 25.589], [0.717, 1.946, 25.6], [3.205, 3.695, 23.84], [2.255, 7.129, 20.176], [9.921, 3.136, 17.352], [10.005, 7.225, 15.987], [10.496, 9.688, 14.704], [7.217, 0.126, 17.975], [4.776, 5.87, 14.856], [3.451, 6.453, 13.99], [2.941, 1.785, 18.297], [2.758, 0.197, 16.134], [6.084, 7.09, 18.327], [4.098, 7.755, 12.709], [4.138, 0.306, 20.206], [4.53, 5.65, 21.265], [5.12, 10.02, 14.897], [1.898, 3.757, 20.003], [2.344, 5.772, 17.872], [9.913, 9.004, 16.147], [1.944, 0.414, 17.811], [6.728, 0.582, 19.812], [4.175, 9.388, 16.155], [1.573, 0.032, 19.752], [4.579, 8.953, 21.871], [9.702, 3.33, 19.521], [9.945, 5.147, 17.928], [5.479, 8.132, 16.946], [7.24, 6.945, 20.123], [3.21, 9.376, 18.123], [7.302, 3.834, 20.069], [8.559, 8.664, 20.476], [4.627, 2.093, 21.87], [7.559, 6.189, 17.863]]}, "run_times": ["melt and quench of 2 cells with the learned potential PET-MAD, 64 runs (175 atoms): 2,221 to 6,387 s each on 4 vCPUs (AMD EPYC, Intel Xeon).", "r²SCAN relaxation, 128 runs (175 atoms): 112 to 1,471 s each on 16 vCPUs (AMD EPYC, Intel Xeon).", "HSE06 single point, 4 runs (175 atoms): 628 to 1,194 s each on 16 vCPUs (AMD EPYC, Intel Xeon)."]}